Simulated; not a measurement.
{"formula": "MnTi2Se6", "space_group": "C2/m", "property": "band gap", "method": {"name": "HSE06, without phonons or spin–orbit coupling", "program": "dft", "known_error": "In our tests HSE06 left no gap in two magnets that are measured to have one of about 1 eV or more."}, "notes": ["The calculation keeps the crystal's symmetry, so it could miss a gap that needs orbitals or charges to order, or atoms to pair.", "The remaining notes are on the crystal's structure and ground state.", "Without a U, r²SCAN+rVV10 can turn an insulating sulfide or selenide with moments into a metal, as r²SCAN did GaV₄S₈ in our tests, though most such metals had no gap in HSE06 either.", "r²SCAN+rVV10 can give a metal moments that are too large, or that the real one lacks, and can choose the wrong order."], "caution": "The crystal's structure or ground state is in some doubt; see the notes after the results.", "values": {"band_gap_eV": 0.0}, "structure": {"cell": {"a": 13.556, "b": 3.545, "c": 8.638, "beta": 108.38}, "sites": [["Mn", "2a", 0, 0, 0], ["Ti", "4i", 0.3331, 0, 0.6655], ["Se", "4i", 0.0268, 0, 0.299], ["Se", "4i", 0.3065, 0, 0.3606], ["Se", "4i", 0.3663, 0, 0.9721]], "relaxed_in": "r²SCAN+rVV10", "starting_structure": "a calculated one from the Alexandria database"}, "ground_state": {"method": "r²SCAN+rVV10", "program": "dft", "energy_above_hull_meV_per_atom": 16, "band_gap_eV": 0.0, "magnetic_order": "ferromagnetic", "kind_of_order_is_decided_in_this_method": false}, "notes_on_the_results": {"notes": ["The valence and conduction bands overlap, by at least 0.51 eV.", "It isn't counted as a half-metal in HSE06: the minority spin has a gap of 0.28 eV, but the Fermi level lies at or beyond its lower edge.", "The remaining notes are on the crystal's structure and ground state.", "The magnetic order is undecided, since the lowest states are too close to rank with confidence."]}, "run_times": {"this_property": ["HSE06 single point with band energies, 2 runs (9 atoms, 96 k-points, bands at 8 k-points, spin-polarised): 73 to 93 s each on 16 vCPUs (AMD EPYC).", "PBEsol+U single point, 6 runs (9 atoms, 16 k-points, spin-polarised): 6 to 9 s each on 4 vCPUs (AMD EPYC), summing to 47 s.", "PBEsol+U search for the lowest filling of the orbitals (9 atoms, 16 k-points, spin-polarised, light settings): 7 s on 4 vCPUs (AMD EPYC).", "Together these used 48 vCPU-minutes."]}}